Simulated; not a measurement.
{"formula": "RbCuSb2Cl8", "space_group": "P-1", "property": "Bader charges", "method": {"name": "r²SCAN+rVV10, with Bader's analysis of the density", "program": "our DFT code", "known_error": "In our tests on over 100 crystals, our DFT code's and VASP's mean charges of an element differed by 0.01 e in the median, and by about 0.3 e at most, in perchlorates, where our DFT code's match a calculation with all the electrons."}, "notes": ["Sites are numbered by element in the order of the structure's list, and are given only where an element's atoms differ by 0.05 e or more.", "A Bader charge is not an oxidation state: in a salt it's usually smaller, and in an alloy it also counts how the atoms share the space.", "Our own script averages the atoms' charges, and gives any maximum of the density on a bond between two like atoms of a non-metal or metalloid to those atoms.", "The values leave out spin–orbit coupling.", "The remaining notes are on the crystal's structure and ground state.", "r²SCAN binds monovalent Cu in halides too weakly against divalent Cu and the metal, by 0.3 to 0.5 eV for each Cu atom in our tests against measurement. So it makes the real CuCl, CuBr and CuI unstable, and halides with less Cu too stable.", "r²SCAN+rVV10 puts Cu's and Ag's filled d levels too high, so such a compound's gap is typically 1 to 2 eV too narrow, and can close.", "With spin–orbit coupling a gap in r²SCAN+rVV10 is usually too narrow, so it needn't be nearer the real one than the gap without."], "values": {"mean_charges_e": {"Rb": 0.88, "Cu": 0.62, "Sb": 1.69, "Cl": -0.61}, "charges_of_unlike_sites_e": {"Cl1": -0.6, "Cl2": -0.58, "Cl3": -0.65, "Cl4": -0.6}, "mean_basin_volumes_Å3": {"Rb": 27.4, "Cu": 18.6, "Sb": 21.7, "Cl": 31.4}}, "structure": {"cell": {"a": 6.879, "b": 7.615, "c": 7.826, "alpha": 101.02, "beta": 106.12, "gamma": 110.23}, "sites": [["Rb", "1a", 0, 0, 0], ["Cu", "1f", 0.5, 0, 0.5], ["Sb", "2i", 0.2807, 0.521, 0.729], ["Cl", "2i", -0.0254, 0.3271, 0.8053], ["Cl", "2i", 0.0952, 0.7347, 0.6685], ["Cl", "2i", 0.412, 0.2183, 0.4138], ["Cl", "2i", 0.5017, 0.7458, 0.0489]], "relaxed_in": "r²SCAN+rVV10", "starting_structure": "a calculated one from the Alexandria database"}, "ground_state": {"method": "r²SCAN+rVV10", "program": "our DFT code", "energy_above_hull_meV_per_atom": 42, "magnetic_order": "none"}, "notes_on_the_results": {"notes": ["The basins leave out 3% of the cell, where the density is under 0.001 electrons per bohr³."]}, "run_times": {"this_property": ["Our DFT code, r²SCAN+rVV10 single point with Bader charges (12 atoms, 120 k-points): 21 s on 16 vCPUs (Intel Xeon)."]}}